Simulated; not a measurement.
{"material": "amorphous SiO₂/largely crystalline HfO₂ with an oxide layer of 50% Ag and 50% V", "family": "dipole layers between amorphous silica and largely crystalline hafnia", "design": {"dopant": "Ag", "codopant": "V", "share": 50}, "added_cations_1e14_per_cm2": {"Ag": 3.63, "V": 3.63}, "method": "Learned potentials made this structure. NEP89 quenched the two films, and PET-MAD relaxed them, and then, with every mass set to 25 u, melted the middle of the stack at 5000 K, held it at 3200 K for 4.5 ps, cooled it to 1400 K in 9 ps and then to 100 K, and relaxed it. r²SCAN at 500 eV (PAW, Γ point, dipole correction) then relaxed it for up to 12 steps, towards 0.12 eV/Å. Atoms tagged 0 stayed where the potentials put them, and those tagged 2 moved as one body. The undoped stacks' and crystalline oxides' values were calculated beforehand in the DFT code, with the same PAW files. A threshold shift is the vacuum step of a blank, which is the same stack with a layer of HfO₂, less this stack's.", "check_against_measurements": "This method missed its check: for six elements, differences between mean shifts were 0.32 V off, where 0.25 was allowed and predicting no change gives 0.44. That supports a large change's direction, and not its size. The other quantities are unchecked. No measured shift was compared for Ag. No measured shift was compared for V.", "limits": "There is no silicon channel, gate metal or fixed charge, and the layer was put at the interface by hand. The potentials have no explicit long-range electrostatics. PET-MAD's energies favour large dipoles more than r²SCAN's do, so it probably exaggerates differences between layers. The slab's free faces can set its gap. The melt's height is fixed by an assumed volume for each oxide, which the added thickness mostly repeats.", "note": "This is one small glass. Its step scatters from glass to glass by 0.6 to 1.2 V, depending on the layer, so only the mean of many is a prediction. A state's shares are as the DFT code divides it among the atoms, and another division would give other shares.", "zero_of_the_shifts": "The blank only adds HfO₂ to HfO₂, which should shift nothing, yet its vacuum step lies 0.26 ± 0.05 V from that of the stack with no layer, for an unknown cause. So the zero of these shifts is unsure by about that much, and those from the blank were mostly more negative than the measured ones.", "threshold_shift_of_all_cells_V": {"mean": -0.588, "standard_error": 0.077, "cells": 123, "mean_from_the_stack_with_no_layer": -0.32}, "r2SCAN": {"vacuum_step_hafnia_less_silica_eV": -0.584, "slab_gap_eV": 2.225, "highest_filled_state_shares": {"O": 0.45, "Si": 0.0, "Hf": 0.02, "V": 0.02, "Ag": 0.51}, "lowest_empty_state_shares": {"O": 0.29, "Si": 0.02, "Hf": 0.0, "V": 0.64, "Ag": 0.05}, "threshold_shift_V": -0.987, "largest_force_left_eV_per_angstrom": 0.887, "dopants": {"Ag": {"effective_coordination_number": 2.76, "oxygen_bond_angstrom": 2.208, "share_of_its_oxygens_on_Si": 0.1, "share_of_its_oxygens_on_Hf": 0.5}, "V": {"effective_coordination_number": 3.76, "oxygen_bond_angstrom": 1.693, "share_of_its_oxygens_on_Si": 0.44, "share_of_its_oxygens_on_Hf": 0.25}}, "Si_O_Si_bridges": 43, "oxygens_on_one_Si": 10, "O_O_bonds": 0}, "structure_from_the_learned_potentials": {"cell_angstrom": [10.5, 10.5, 29.0], "elements": "O Si Si O O Si Si O O Si O O O O O O Si Si O O O O O Si O O O O O Si O O Si Si Si O O O O O Si O Si O O Si O Si O O O O O O Si Si Si O Si O Si O O O O O Si Si Si O O O O O O O Hf O O Hf Hf O Hf O Hf O O Hf O O O Hf O O Hf O Hf O O Hf O O O O Hf O O O Hf Hf O O O Hf O Hf O Hf O O O Hf O Hf O Hf O O O Hf O O Hf O O Hf O Hf O O O Hf O O O O O V O Ag O Ag V V O O Ag Ag O O O O V O", "tags": "01110110100100100000110011110000010110001101001101000110001101001101100012212112121121211212222111121122221221122221211121122112121112212211212211111111111111111111", "positions_angstrom": [[3.617, 1.126, 7.285], [0.092, 2.736, 10.83], [8.108, 1.444, 11.732], [8.006, 0.992, 10.159], [2.63, 7.328, 5.459], [6.538, 4.785, 10.832], [2.858, 1.549, 11.308], [6.095, 4.151, 5.696], [10.493, 4.189, 10.055], [1.507, 3.139, 6.082], [9.418, 0.23, 5.913], [2.136, 8.364, 9.974], [2.141, 4.634, 5.842], [0.182, 6.115, 5.905], [6.104, 3.337, 10.125], [10.441, 2.784, 5.749], [6.279, 2.517, 5.886], [1.749, 6.162, 6.235], [7.219, 9.412, 6.764], [8.988, 1.961, 7.836], [2.829, 10.459, 11.654], [9.295, 2.583, 11.82], [2.459, 2.173, 5.185], [8.832, 9.543, 6.865], [5.997, 4.383, 12.31], [4.559, 8.515, 10.904], [9.542, 0.396, 17.828], [8.654, 6.232, 13.561], [9.32, 8.074, 6.469], [2.61, 7.685, 8.554], [4.846, 8.746, 6.226], [6.202, 2.205, 7.485], [6.778, 5.261, 6.686], [9.683, 1.072, 16.312], [9.443, 6.507, 6.841], [0.03, 1.453, 9.819], [6.705, 1.867, 12.387], [1.699, 2.822, 7.676], [9.465, 6.393, 8.472], [7.808, 2.2, 5.434], [9.948, 6.768, 12.775], [5.846, 6.209, 10.509], [3.26, 8.761, 6.002], [10.003, 6.543, 11.153], [5.09, 1.649, 5.169], [9.194, 1.832, 6.211], [2.946, 1.558, 9.716], [3.01, 8.874, 11.279], [9.324, 9.931, 8.364], [8.088, 5.006, 10.467], [3.969, 6.852, 8.868], [2.619, 8.9, 7.48], [6.53, 4.688, 8.186], [0.768, 6.119, 13.498], [5.48, 2.88, 12.708], [3.077, 2.262, 8.312], [6.088, 8.315, 7.132], [6.265, 6.781, 6.641], [9.528, 5.548, 9.953], [1.51, 2.47, 11.662], [3.602, 1.123, 5.655], [4.106, 2.304, 11.998], [8.343, 5.433, 6.342], [1.749, 6.509, 7.842], [8.569, 0.148, 12.587], [6.907, 6.499, 16.115], [5.746, 3.326, 8.563], [9.201, 0.911, 9.05], [5.137, 7.462, 9.816], [5.972, 8.356, 8.764], [3.092, 10.142, 5.152], [4.138, 3.494, 8.413], [6.864, 0.78, 18.323], [0.298, 7.941, 21.825], [0.347, 9.692, 23.779], [9.44, 9.708, 20.054], [1.713, 9.69, 22.304], [6.712, 6.26, 20.095], [7.453, 4.181, 14.889], [6.962, 2.683, 22.323], [0.054, 7.88, 19.642], [5.55, 0.938, 21.834], [7.634, 2.64, 18.056], [1.418, 2.662, 20.153], [9.553, 4.434, 23.415], [4.189, 2.74, 19.844], [8.406, 9.688, 23.845], [0.156, 4.373, 19.715], [1.496, 7.921, 18.274], [8.073, 4.433, 22.036], [9.342, 10.314, 15.286], [6.962, 6.184, 22.323], [3.148, 9.688, 23.839], [8.407, 6.188, 23.845], [1.712, 2.689, 22.302], [6.694, 9.656, 20.24], [5.339, 7.93, 19.743], [4.057, 4.638, 18.11], [9.455, 5.969, 19.472], [6.965, 9.685, 22.318], [4.178, 9.677, 20.061], [1.445, 9.679, 20.164], [5.592, 2.684, 23.795], [5.546, 4.433, 21.836], [1.712, 6.19, 22.304], [2.828, 7.941, 22.02], [6.692, 8.085, 18.228], [8.076, 7.935, 22.031], [9.552, 7.936, 23.414], [5.432, 4.489, 19.686], [3.234, 6.222, 14.788], [5.547, 7.929, 21.836], [8.406, 2.683, 23.848], [9.554, 0.937, 23.414], [5.592, 6.182, 23.795], [2.796, 9.657, 18.617], [0.296, 4.439, 21.823], [5.347, 0.949, 19.718], [8.526, 2.195, 16.353], [9.199, 8.036, 18.106], [0.349, 2.69, 23.78], [2.817, 2.649, 18.371], [6.68, 2.689, 20.106], [4.295, 4.438, 23.417], [5.591, 9.686, 23.786], [2.799, 6.223, 18.629], [1.429, 6.173, 20.189], [2.83, 0.938, 22.018], [9.459, 2.763, 19.207], [4.295, 7.937, 23.417], [4.163, 6.196, 20.093], [4.012, 0.831, 18.17], [0.128, 0.927, 19.638], [2.826, 4.442, 22.021], [0.348, 6.188, 23.781], [8.014, 9.618, 18.647], [0.301, 0.943, 21.823], [4.296, 0.936, 23.415], [5.826, 2.657, 16.906], [1.506, 4.459, 18.211], [8.079, 0.936, 22.028], [7.897, 6.404, 18.089], [3.149, 2.689, 23.831], [3.149, 6.191, 23.836], [10.04, 8.372, 13.024], [2.665, 8.02, 12.596], [1.587, 8.325, 15.157], [8.068, 5.612, 15.186], [0.665, 0.327, 13.356], [4.904, 5.364, 16.02], [5.048, 3.0, 14.255], [3.027, 9.804, 15.356], [4.7, 2.139, 15.772], [2.112, 7.171, 14.069], [6.98, 4.541, 18.262], [4.7, 0.515, 15.421], [1.806, 2.24, 14.197], [0.185, 3.942, 16.213], [3.146, 2.705, 16.298], [1.596, 0.913, 18.305], [0.558, 1.78, 15.954], [9.175, 5.504, 16.565], [9.824, 10.001, 13.618], [3.95, 7.914, 18.182]]}, "structure_after_r2SCAN": {"cell_angstrom": [10.5, 10.5, 29.0], "elements": "O Si Si O O Si Si O O Si O O O O O O Si Si O O O O O Si O O O O O Si O O Si Si Si O O O O O Si O Si O O Si O Si O O O O O O Si Si Si O Si O Si O O O O O Si Si Si O O O O O O O Hf O O Hf Hf O Hf O Hf O O Hf O O O Hf O O Hf O Hf O O Hf O O O O Hf O O O Hf Hf O O O Hf O Hf O Hf O O O Hf O Hf O Hf O O O Hf O O Hf O O Hf O Hf O O O Hf O O O O O V O Ag O Ag V V O O Ag Ag O O O O V O", "tags": "01110110100100100000110011110000010110001101001101000110001101001101100012212112121121211212222111121122221221122221211121122112121112212211212211111111111111111111", "positions_angstrom": [[3.617, 1.126, 7.285], [0.093, 2.694, 10.798], [8.095, 1.409, 11.709], [7.999, 0.966, 10.135], [2.63, 7.328, 5.459], [6.545, 4.784, 10.838], [2.872, 1.579, 11.307], [6.095, 4.151, 5.696], [10.462, 4.124, 9.985], [1.507, 3.139, 6.082], [9.418, 0.23, 5.913], [2.143, 8.393, 9.956], [2.141, 4.634, 5.842], [0.182, 6.115, 5.905], [6.105, 3.343, 10.123], [10.441, 2.784, 5.749], [6.279, 2.517, 5.886], [1.749, 6.162, 6.235], [7.219, 9.412, 6.764], [8.988, 1.961, 7.836], [2.871, 10.483, 11.652], [9.298, 2.525, 11.784], [2.459, 2.173, 5.185], [8.832, 9.543, 6.865], [6.023, 4.373, 12.322], [4.554, 8.502, 10.912], [9.404, -0.329, 17.754], [8.716, 6.05, 13.462], [9.32, 8.074, 6.469], [2.61, 7.685, 8.554], [4.846, 8.746, 6.226], [6.202, 2.205, 7.485], [6.778, 5.261, 6.686], [9.749, 0.54, 16.394], [9.443, 6.507, 6.841], [0.043, 1.402, 9.797], [6.681, 1.83, 12.316], [1.699, 2.822, 7.676], [9.465, 6.393, 8.472], [7.808, 2.2, 5.434], [10.019, 6.636, 12.725], [5.843, 6.203, 10.512], [3.26, 8.761, 6.002], [10.086, 6.462, 11.106], [5.09, 1.649, 5.169], [9.194, 1.832, 6.211], [2.995, 1.555, 9.715], [3.011, 8.902, 11.261], [9.324, 9.931, 8.364], [8.089, 5.009, 10.456], [3.969, 6.852, 8.868], [2.619, 8.9, 7.48], [6.53, 4.688, 8.186], [0.847, 6.014, 13.447], [5.502, 2.867, 12.707], [3.077, 2.262, 8.312], [6.088, 8.315, 7.132], [6.265, 6.781, 6.641], [9.536, 5.503, 9.921], [1.51, 2.468, 11.606], [3.602, 1.123, 5.655], [4.099, 2.347, 12.021], [8.343, 5.433, 6.342], [1.749, 6.509, 7.842], [8.506, 0.085, 12.568], [6.895, 5.565, 15.88], [5.746, 3.326, 8.563], [9.2, 0.902, 9.041], [5.14, 7.458, 9.819], [5.972, 8.356, 8.764], [3.092, 10.142, 5.152], [4.138, 3.494, 8.413], [6.746, -0.062, 18.206], [0.174, 7.049, 21.7], [0.222, 8.8, 23.655], [9.313, 8.841, 19.943], [1.588, 8.799, 22.18], [6.602, 5.397, 19.995], [7.991, 3.573, 14.372], [6.837, 1.792, 22.199], [-0.03, 6.983, 19.514], [5.426, 0.047, 21.71], [7.619, 1.792, 18.087], [1.325, 1.733, 20.028], [9.429, 3.543, 23.291], [4.071, 1.894, 19.449], [8.281, 8.796, 23.72], [0.144, 3.502, 19.606], [1.422, 6.995, 18.158], [7.948, 3.542, 21.912], [9.479, 9.96, 15.186], [6.837, 5.293, 22.198], [3.024, 8.797, 23.714], [8.283, 5.296, 23.72], [1.588, 1.798, 22.177], [6.581, 8.763, 20.095], [5.277, 7.044, 19.622], [4.23, 4.095, 17.856], [9.42, 5.049, 19.197], [6.84, 8.794, 22.194], [4.07, 8.807, 19.937], [1.324, 8.725, 20.058], [5.467, 1.792, 23.671], [5.422, 3.542, 21.712], [1.587, 5.299, 22.18], [2.703, 7.049, 21.896], [6.632, 7.192, 18.071], [7.952, 7.044, 21.907], [9.427, 7.045, 23.29], [5.368, 3.668, 19.509], [3.532, 6.051, 14.292], [5.423, 7.038, 21.712], [8.282, 1.792, 23.724], [9.429, 0.045, 23.289], [5.468, 5.29, 23.671], [2.697, 8.7, 18.506], [0.172, 3.547, 21.699], [5.191, 0.086, 19.542], [8.635, 1.697, 16.39], [9.137, 7.224, 17.98], [0.224, 1.798, 23.656], [2.588, 1.603, 18.096], [6.53, 1.819, 19.993], [4.17, 3.546, 23.292], [5.466, 8.794, 23.661], [2.767, 5.336, 18.518], [1.32, 5.281, 20.078], [2.706, 0.046, 21.894], [9.374, 1.89, 19.244], [4.17, 7.045, 23.292], [4.046, 5.315, 20.033], [3.896, -0.154, 17.914], [0.012, 0.028, 19.588], [2.701, 3.551, 21.896], [0.223, 5.296, 23.657], [7.905, 8.765, 18.527], [0.176, 0.052, 21.698], [4.172, 0.045, 23.291], [5.916, 1.918, 16.805], [1.564, 3.547, 18.13], [7.954, 0.044, 21.904], [7.879, 5.557, 17.825], [3.025, 1.797, 23.707], [3.025, 5.299, 23.712], [10.071, 8.254, 12.94], [2.584, 8.061, 12.561], [1.97, 7.968, 15.278], [8.201, 5.043, 14.894], [0.626, 0.254, 13.198], [4.624, 5.074, 15.871], [5.175, 2.918, 14.288], [3.535, 9.34, 15.242], [4.87, 1.698, 15.554], [2.264, 7.004, 13.951], [7.048, 3.706, 18.204], [5.05, 0.196, 14.873], [1.964, 1.474, 14.368], [0.241, 3.412, 16.021], [3.255, 1.977, 16.165], [1.478, -0.11, 18.24], [0.678, 1.253, 16.323], [9.276, 4.996, 16.282], [9.809, 9.872, 13.479], [3.903, 7.035, 18.061]]}, "run_times": ["melt and quench of 2 cells with the learned potential PET-MAD, 64 runs (164 atoms): 2,254 to 5,257 s each on 4 vCPUs (AMD EPYC, Intel Xeon).", "r²SCAN relaxation, 126 runs (164 atoms): 85 to 1,202 s each on 16 vCPUs (AMD EPYC, Intel Xeon).", "HSE06 single point, 4 runs (164 atoms): 884 to 1,703 s each on 16 vCPUs (Intel Xeon)."]}